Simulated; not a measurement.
{"formula": "Tb2O2Te", "space_group": "I4/mmm", "property": "dielectric response", "method": {"name": "r²SCAN perturbation theory, at 0 K", "program": "our DFT code", "known_error": "In our tests against measurements, in r²SCAN, electronic permittivities of main-group and closed-shell compounds were typically 4% too high (65 crystals), and static ones from 20 to 40 were 16% off (20, mostly measured at room temperature); in oxides with 4f in the core, three electronic ones were within 7% and four static ones under 30 were 1 to 22% off."}, "notes": ["The indices and the reflectance, at normal incidence, hold well below the gap and above the vibrations, and the polarisability is by Clausius and Mossotti's relation. A single permittivity is a mean over directions, and the single index and the reflectance follow from the mean electronic permittivity. The principal indices are listed lowest first, and the birefringence is their spread.", "Tensors have x along a and y in the plane of a and b, and a Born tensor is that of the atom at its site's listed position, with a row for each direction of the field.", "The listed frequencies are harmonic, at Γ and transverse, with each degenerate set given once. Stability away from Γ wasn't calculated.", "The values leave out spin–orbit coupling.", "The remaining notes are on the crystal's structure and ground state.", "Tb is calculated as trivalent, with its 4f electrons held in the core, so their moment and levels are left out. Its PAW file is pslibrary's, regenerated with an added f projector that was set by agreement with VASP.", "Tb's filled 4f level can really lie above the anions' bands, and narrow the gap greatly.", "The gap in r²SCAN is typically 20 to 30% too narrow, by our tests.", "The ground state's values with spin–orbit coupling are our DFT code's without it, plus the changes that VASP finds in r²SCAN, since our DFT code can't add it with our PAW files that hold 4f electrons in the core."], "caution": "Some of these results are doubtful; see the notes after them.", "values": {"static_permittivity": 21.7, "electronic_permittivity": 6.34, "ionic_permittivity": 15.4, "refractive_index": 2.52, "principal_refractive_indices": [2.319, 2.612, 2.612], "birefringence": 0.293, "reflectance_below_the_gap": 0.186, "electronic_polarisability_Å3_per_formula_unit": 14.8, "static_permittivity_tensor": [[25.9, 0, 0], [0, 25.9, 0], [0, 0, 13.4]], "electronic_permittivity_tensor": [[6.82, 0, 0], [0, 6.82, 0], [0, 0, 5.38]], "born_charges_e": [{"site": "Tb", "mean": 4.2, "tensor": [[4.41, 0, 0], [0, 4.41, 0], [0, 0, 3.79]]}, {"site": "O", "mean": -2.96, "tensor": [[-3.0, 0, 0], [0, -3.0, 0], [0, 0, -2.87]]}, {"site": "Te", "mean": -2.48, "tensor": [[-2.8, 0, 0], [0, -2.8, 0], [0, 0, -1.84]]}], "infrared_active_frequencies_cm-1": [65, 105, 368, 446], "permittivity_that_each_adds": [9.41, 1.7, 3.3, 0.96], "other_optical_frequencies_cm-1": [123, 190, 370, 520], "highest_polar_longitudinal_frequency_cm-1": 556}, "structure": {"cell": {"a": 3.932, "c": 12.508}, "sites": [["Tb", "4e", 0, 0, 0.3377], ["O", "4d", 0, 0.5, 0.25], ["Te", "2a", 0, 0, 0]], "relaxed_in": "r²SCAN", "starting_structure": "a measured one from the Crystallography Open Database"}, "ground_state": {"method": "r²SCAN", "program": "our DFT code", "energy_above_hull_meV_per_atom": 0, "magnetic_order_without_4f_moments": "none"}, "notes_on_the_results": {"notes": ["The k-mesh may be coarse for the vibrations. It wasn't refined further, since a small error in their forces would change the static permittivity by under 4%.", "Of the 15.4 that the ions add to the mean permittivity, 9.41 comes from the vibration at 65 cm⁻¹ (kinetic energy 73% Te and 26% Tb), 3.30 from that at 368 cm⁻¹ (92% O) and 1.70 from that at 105 cm⁻¹ (72% Te and 28% Tb). The polar vibrations' mean frequency, weighted by what each adds and taken over inverse squares, is 79 cm⁻¹.", "The lowest optical vibration's kinetic energy is 73% Te and 26% Tb, and the highest one's 99% O.", "The structure's symmetry forbids piezoelectricity."]}, "run_times": {"this_property": ["Our DFT code, r²SCAN DFPT Γ-point phonons, permittivity and Born charges with their ground state (5 atoms, 147 k-points, 256-point k-mesh for the field's response in a reduced basis, 1,440-point k-mesh for the sum of the electric susceptibility): 3.1 min on 4 vCPUs (AMD EPYC)."]}}